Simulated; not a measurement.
{"formula": "Ti2Ir2BiAs", "space_group": "Pm", "property": "point defect", "of": {"defect": "Si on As's site", "site": ["As", "1a", 0.9938, 0, 0.5134]}, "method": {"name": "r²SCAN supercell at one k-point, searched from several starting structures in PBEsol, corrected for its size, and set against HSE06's band edges", "program": "VASP 6.6.1, with our DFT code for the band edges and the permittivity, and pydefect 0.10.1 for the correction", "known_error": "Twenty-four acceptors' levels were 0.26 eV from measured ones on average, and mostly too deep; formation energies were 0.5 eV off for Schottky and Frenkel pairs, nearly all in halides, and a like calculation of neutral oxygen vacancies was 0.8 eV off."}, "notes": ["This method can miss carriers that trap themselves on low-spin Co in its oxides, so it may miss one on Ir here, and a shallow level may in truth be deep.", "Only the nearest neighbours are listed, so longer bonds may be left out.", "The remaining notes are on the crystal's structure and ground state.", "With spin–orbit coupling a gap in r²SCAN is usually too narrow, so it needn't be nearer the real one than the gap without."], "caution": "Some of these results are doubtful; see the notes after them.", "values": {"host_band_gap_eV": 1.24, "stable_charges": [0, -1], "transition_levels": [{"charges": "0/-1", "above_valence_band_eV": 0.01, "below_conduction_band_eV": 1.23, "kind": "shallow acceptor"}], "formation_energy_with_fermi_level_at_valence_band_top_eV": {"0": 0.53, "-1": 0.55}, "formation_energy_with_fermi_level_in_mid_gap_eV": -0.08, "growth_for_these_energies": {"favours_the_defect": "most", "chemical_potentials_from_elements_at_0_K_eV": {"Si": -1.29, "As": -0.99}, "in_equilibrium_with": ["the phases into which the crystal would decompose, in its place", "solid TiIrAs (structure by analogy)", "solid TiIrSi from the Materials Project"]}}, "structure": {"cell": {"a": 10.539, "b": 4.289, "c": 10.606, "beta": 109.55}, "sites": [["Ti", "1a", 0, 0, 0], ["Ti", "1a", 0.2403, 0, 0.7553], ["Ti", "1a", 0.489, 0, 0.5099], ["Ti", "1a", 0.748, 0, 0.2739], ["Ti", "1b", 0.1194, 0.5, 0.3985], ["Ti", "1b", 0.3729, 0.5, 0.1353], ["Ti", "1b", 0.6128, 0.5, 0.8787], ["Ti", "1b", 0.8736, 0.5, 0.635], ["Ir", "1a", 0.0018, 0, 0.7563], ["Ir", "1a", 0.238, 0, 0.5174], ["Ir", "1a", 0.5071, 0, 0.2729], ["Ir", "1a", 0.7437, 0, 0.0078], ["Ir", "1b", 0.1239, 0.5, 0.1172], ["Ir", "1b", 0.3595, 0.5, 0.8732], ["Ir", "1b", 0.604, 0.5, 0.6242], ["Ir", "1b", 0.8728, 0.5, 0.4009], ["Bi", "1a", 0.2441, 0, 0.2622], ["Bi", "1a", 0.4926, 0, 0.0118], ["Bi", "1a", 0.7433, 0, 0.7555], ["Bi", "1b", 0.8746, 0.5, 0.1407], ["As", "1a", 0.9938, 0, 0.5134], ["As", "1b", 0.1202, 0.5, 0.8783], ["As", "1b", 0.3651, 0.5, 0.6342], ["As", "1b", 0.6203, 0.5, 0.39]], "relaxed_in": "r²SCAN", "starting_structure": "a calculated one from the Open Quantum Materials Database"}, "ground_state": {"method": "r²SCAN", "program": "our DFT code", "energy_above_hull_meV_per_atom": 69, "magnetic_order": "none"}, "notes_on_the_results": {"notes": ["Charges from +1 to −1 were calculated, in a supercell of 72 atoms whose images lie 10.5 Å apart. There, at one mean-value k-point, away from Γ, VASP relaxed ten defect structures with PBEsol, and then, with r²SCAN, the best at each charge that the defect held. A relaxation stops, often at its first step in the second functional, once it is predicted to gain under 4 meV more in the first or 8 meV in the second, and that gain is counted. One that runs out of steps may have up to 50 meV left. The size correction (after Kumagai and Oba) uses a static permittivity of 27. Of three sites it is on the one that is lowest at a charge of −1, by 0.11 and 0.12 eV in PBEsol. Its other charges were started only there, and on another site its levels may differ. Of the four sites that As has, only three were calculated.", "Aligned by the mean electrostatic potential, HSE06's valence-band top lies 0.22 eV below r²SCAN's, and its conduction-band bottom 0.18 eV above r²SCAN's, whose gap is 0.85 eV with the supercell's settings. These values leave out spin–orbit coupling, which narrows the ground state's gap by 0.12 eV. Unless it is said below, a deep level stays put while those edges move, so its depth changes by that edge's shift.", "The level (0/−1) is shallow: no deeper state of its hole was found by a search that began in PBEsol, and a hydrogen-like model with a calculated band mass of 0.58 free-electron masses binds it by roughly 0.011 eV.", "At a charge of −1, it has 4 Ir at 2.51 to 2.54 Å and 6 Ti at 2.93 to 2.96 Å, where As had 4 Ir at 2.55 to 2.58 Å and 6 Ti at 2.96 to 2.99 Å.", "These energies put the crystal 69 meV per atom above its competing phases of other formulas, so it is taken as level with them, which narrows the chemical potentials' range or fixes them.", "With the Fermi level less than 0.70 eV below the conduction-band bottom its energy is below zero, so it would form until it had pushed the Fermi level back. No growth is in equilibrium with so unstable a crystal. Its own atoms' chemical potentials are on average 0.07 eV higher than those that are used, and one element's may be many times that, which would shift the formation energies, but not the levels.", "The remaining notes are on the crystal's structure and ground state.", "The ground state's band edges weren't searched for again with spin–orbit coupling, so its gap with that may be too wide.", "Spin–orbit coupling narrows the gap in r²SCAN little, if at all. In our tests on such compounds of Pb, Bi or Po, that gap was typically 20 to 30% narrower than HSE06's, which may itself be too wide."]}, "run_times": {"this_property": ["Our DFT code, r²SCAN single point (24 atoms, 24 k-points): 58 s on 4 vCPUs (Intel Xeon).", "Our DFT code, HSE06 single point with band energies (24 atoms, 48 k-points, bands at 1 k-point): 7.2 min on 32 vCPUs (Intel Xeon).", "Our DFT code, r²SCAN single point with band energies (24 atoms, 48 k-points, bands at 4 k-points): 12 s on 16 vCPUs (AMD EPYC).", "Our DFT code, r²SCAN DFPT Γ-point phonons, permittivity and Born charges with their ground state (24 atoms, 63 k-points, 250-point k-mesh for the density and further k-points of its own for the field's response): 12 min on 16 vCPUs (AMD EPYC).", "pydefect, finite-size charge corrections, 9 runs: 2 to 4 s each on 4 vCPUs (AMD EPYC), summing to 27 s.", "Its runs, timed or not, include those on the perfect crystal, and any on an element, but not those behind its hull of competing phases."]}}